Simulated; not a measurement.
{"formula": "TiNiIrGa", "space_group": "I-4m2", "property": "optical response and colour of a metal", "method": {"name": "r²SCAN", "program": "dft", "known_error": "In our tests on 21 metals, its reflectance near 633 nm missed the measured one by 4 percentage points in the median, but by 19 to 28 in copper, TiN and AuAl₂, and in an earlier test by 38 in VN."}, "notes": ["The spectrum is that of independent particles, without local fields or spin–orbit coupling. The free electrons' damping isn't calculated, but taken as 0.1 eV. The transitions between bands are smeared by 0.1 eV, and their lifetimes, which would smooth peaks and dips, are left out.", "A reflectance is a flat surface's at normal incidence, and the colour is that of its mirror reflection in daylight. They and ε are means over polarisations. The film is free-standing and has that mean ε, and the sunlight is AM1.5G. The sphere is far smaller than the wavelength, and a value for a range is a mean over photon energy. The dip is the lowest clear local minimum from 390 to 750 nm, and its place is only rough.", "The lowest plasmon is taken as the first energy at which ε₁ rises through zero with an ε₂ under 2, or under 5 if that zero is sharp. The strongest peak of energy loss can lie far higher. Over 8 eV ε₁ often grazes zero, so the plasmon can be many eV wide, and another zero could have counted. Its energy hasn't been tested against measurement."], "structure": {"cell": {"a": 3.888, "c": 7.114}, "sites": [["Ti", "2a", 0, 0, 0], ["Ni", "2c", 0, 0.5, 0.25], ["Ir", "2d", 0, 0.5, 0.75], ["Ga", "2b", 0, 0, 0.5]], "relaxed_in": "r²SCAN", "starting_structure": "a calculated one from the Alexandria database"}, "values": {"unscreened_plasma_energy_of_free_electrons_eV": 1.96, "least_unscreened_plasma_energy_over_polarisations_eV": 1.6, "polarisation_of_plasmon_and_onset": "along c", "lowest_plasmon_eV": 17.14, "interband_onset_eV": null, "reflectance_percent": {"450 nm": 52, "550 nm": 55, "633 nm": 54, "650 nm": 55}, "permittivity_at_633_nm": {"ε1": 11, "ε2": 26}, "dip_in_reflectance": {"wavelength_nm": 410, "reflectance_percent": 50}, "interband_ε2": {"0.5 eV": 40, "0.75 eV": 31, "1 eV": 29, "1.25 eV": 30, "1.5 eV": 31, "2 eV": 26, "3 eV": 18, "5 eV": 11}, "colour_CIELAB": {"L*": 79, "a*": -4, "b*": 2, "C*": 4}, "sunlight_absorbed_by_an_opaque_piece_percent": 44, "daylight_through_a_10_nm_film_percent": 15, "width_of_hyperbolic_range_eV": 0.0, "absorption_of_a_small_sphere_in_water_um2_per_um3": {"400 to 700 nm": 10, "700 to 1350 nm": 2.8}, "mean_interband_ε2_from_800_to_2500_nm": 31}, "ground_state": {"method": "r²SCAN", "program": "dft", "energy_above_hull_meV_per_atom": 0, "magnetic_order": "none"}, "notes_on_the_results": {"notes": ["The free electrons' plasma energy is 1.96 eV (1.6 across c and 2.5 along c). The plasmon is given for light polarised along c, where the crystal conducts best. That polarisation's ε₁ first rises through zero at 0.25 eV, but with an ε₂ of 80 that is too damped to count as a plasmon. The lowest zero that is sharp, or has little loss, is the plasmon at 17.14 eV.", "Up to 8 eV, the mean ε₂ of the transitions between bands has local peaks of 41 at 0.5 eV and 31 at 2.4 eV. For light polarised along c, the ε₂ of the transitions between bands is already over 1 at 0.3 eV, the lowest energy that is looked at, so no onset is given. A clear window, in which it stays under 1 just above the plasmon, is looked for only where the plasmon lies under 5 eV.", "At 633 nm, depending on the polarisation, it reflects 55% across c and 52% along c, a contrast of 3 points.", "The absorption of a small sphere of it in water has no strong, clear peak between 0.5 and 5 eV, but rises to 49 μm² per μm³ by 5 eV. The sphere's plasmon needs ε₁ near −3.5 and a small ε₂.", "From 2.44 eV to 2.84 eV, ε₁ is negative for one polarisation and positive for another, and that is the widest of several such stretches. But to count as hyperbolic it has to be larger in size than ε₂ in both, and no such range is 0.05 eV wide. Within that stretch it comes nearest at 2.60 eV, where ε is −3.6 + 24i across c and 4.3 + 21i along c."]}, "run_times": {"this_property": ["r²SCAN single point with independent-particle optics (4 atoms, 1,024 k-points, 33 empty bands, k·p interpolation between the k-points): 5.3 min on 4 vCPUs (AMD EPYC)."]}}